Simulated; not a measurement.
{"formula": "YAlO3", "space_group": "Cmcm", "property": "orbital make-up of the electronic states", "method": {"name": "r²SCAN, with Löwdin's projections of the states", "program": "our DFT code", "known_error": "In our tests on 61 crystals, our DFT code and VASP agreed within 0.05 eV on a centre and 1 point on a share nine times in ten, but another choice of orbitals often changes a share by 10 to 60% of itself, and typically moves a centre by 0.1 eV, or by 0.3 for an early metal's d and 0.7 for a metal's p."}, "notes": ["Our DFT code projects the states on free atoms' orbitals, made orthogonal by Löwdin's method, and our own script averages over energy, so counts and shares are approximate.", "A shell's centre is the mean energy of the middle 80% of its filled states, over all its element's atoms, and its marks are the means around their 10% and 90% points. Its count includes its share of the bonds, so a formally empty shell has one too.", "What a shell has below the lowest energy that is counted, as in the 2s bands of N, O and F, is left out, so its count can be short.", "Energies are from the valence-band top, and states are counted down to −12 eV. A shell may have gaps between its marks, so its centre is a mean and needn't be a level. Weight in a distant band can pull a mark far out, and the centre too.", "The shares of the highest filled and the lowest empty state are means over any states that are degenerate with them. Those within 0.3 eV can differ, since a flatter band nearby can outweigh that state.", "The d shell of Y is wide enough to take in part of the neighbours' states, so its weight in the filled states can be too high.", "The remaining notes are on the crystal's structure and ground state.", "The gap in r²SCAN is typically 20 to 30% too narrow, by our tests."], "caution": "Some of these results are doubtful; see the notes after them.", "structure": {"cell": {"a": 11.502, "b": 6.621, "c": 10.081}, "sites": [["Y", "4a", 0, 0, 0], ["Y", "8e", 0.3309, 0, 0], ["Al", "4c", 0, 0.3917, 0.25], ["Al", "8g", 0.1353, 0.8013, 0.25], ["O", "4c", 0, 0.9286, 0.25], ["O", "8f", 0, 0.3135, 0.0836], ["O", "8g", 0.1293, 0.5346, 0.25], ["O", "16h", 0.1775, 0.156, 0.588]], "relaxed_in": "r²SCAN", "starting_structure": "a calculated one from the Materials Project"}, "values": {"filled_shells": {"Y 4d": {"electrons_per_atom": 1.1, "centre_eV": -2.46, "lower_mark_eV": -4.1, "upper_mark_eV": -0.9}, "Al 3p": {"electrons_per_atom": 0.7, "centre_eV": -3.18, "lower_mark_eV": -4.2, "upper_mark_eV": -1.4}, "O 2p": {"electrons_per_atom": 5.1, "centre_eV": -2.01, "lower_mark_eV": -4.1, "upper_mark_eV": -0.6}}, "shares_within_0.3_eV_of_the_valence_band_top_percent": {"O 2p": 96, "Y 4d": 2, "the rest": 2}, "shares_within_0.3_eV_of_the_conduction_band_bottom_percent": {"O 2p": 5, "Al 3p": 5, "Y 4d": 1, "the rest": 89}, "shares_of_the_highest_filled_state_percent": {"O 2p": 99, "the rest": 1}, "shares_of_the_lowest_empty_state_percent": {"Al 3p": 3, "O 2p": 3, "Y 4d": 1, "the rest": 94}}, "ground_state": {"method": "r²SCAN", "program": "our DFT code", "energy_above_hull_meV_per_atom": 76, "magnetic_order": "none"}, "notes_on_the_results": {"notes": ["The rest of the states lies in shells that aren't named, such as most elements' outer s, or in no orbital, as between the atoms. At the conduction-band bottom it is so large that the named shells are a poor description. Most metals' empty p shells aren't projected on, so their neighbours' counts and shares take in part of that weight.", "The remaining notes are on the crystal's structure and ground state.", "The crystal lies 76 meV per atom above another structure of this formula, one from the Materials Project in space group Pnma."]}, "run_times": {"this_property": ["Our DFT code, r²SCAN single point with density of states (30 atoms, 75 k-points, 600-point k-mesh for the density of states): 41 s on 16 vCPUs (AMD EPYC)."]}}